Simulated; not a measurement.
{"formula": "Li7TaO6", "space_group": "R3", "property": "point defect", "of": {"defect": "interstitial Li"}, "method": {"name": "DD-RSH-CAM supercell at one k-point, with the atoms held where r²SCAN left them after a search in PBEsol, and corrected for its size", "program": "VASP 6.6.1, with our DFT code for the band gap and the permittivities, and pydefect 0.10.1 for the correction", "known_error": "This sort of defect wasn't checked systematically, but donors' levels deeper than 0.1 eV were 0.4 eV from measured ones on average, and anion vacancies' 0.2 eV."}, "notes": ["Charges from +1 to −1 were calculated, in a supercell of 84 atoms whose images lie 9.7 Å apart. There, at one mean-value k-point, away from Γ, VASP relaxed six defect structures with PBEsol, and then, with r²SCAN, the best at each charge that the defect held. A relaxation stops, often at its first step in the second functional, once it is predicted to gain under 4 meV more in the first or 8 meV in the second, and that gain is counted. One that runs out of steps may have up to 50 meV left. The size correction (after Kumagai and Oba) uses a static permittivity of 11.4 to 14.2 by axis.", "Only its likeliest places were calculated, so a lower one may have been missed. Only the nearest neighbours are listed, so longer bonds may be left out.", "The remaining notes are on the crystal's structure and ground state.", "In a wide-gap oxide of Ti, V, Nb, Ta, Mo or W, the gap in r²SCAN is typically 0 to 15% below the measured edge of absorption, by our tests."], "values": {"host_band_gap_eV": 8.18, "stable_charges": [1, 0], "further_charges_may_be_stable": true, "transition_levels": [{"charges": "+1/0", "above_valence_band_eV": 6.51, "below_conduction_band_eV": 1.67}]}, "structure": {"cell": {"a": 5.516, "c": 14.574}, "sites": [["Li", "3a", 0, 0, 0], ["Li", "9b", 0.0059, 0.3893, 0.4619], ["Li", "9b", 0.0163, 0.7291, 0.564], ["Ta", "3a", 0, 0, 0.3475], ["O", "9b", 0.0487, 0.6766, 0.0949], ["O", "9b", 0.0555, 0.3539, 0.932]], "relaxed_in": "r²SCAN", "starting_structure": "a calculated one from the Materials Project"}, "ground_state": {"method": "r²SCAN", "program": "our DFT code", "energy_above_hull_meV_per_atom": 35, "magnetic_order": "none"}, "notes_on_the_results": {"notes": ["VASP then ran DD-RSH-CAM on three of the defect's structures and on the perfect cell, with the atoms held. Those are the states that were stable in r²SCAN or might become so, and the hybrid hasn't tested any other charge. The valence-band top is the perfect cell's highest level, moved by r²SCAN's step from its k-point to the true top, and the gap of 8.2 eV is DD-RSH-CAM's by our DFT code. These values leave out spin–orbit coupling, which narrows the ground state's gap by 0.05 eV. DD-RSH-CAM's share of exact exchange falls from 100% at short range to 31% at long range, which is the inverse of the crystal's electronic permittivity, and is half way between at 0.4 Å. Where a band edge is made of d levels whose shell isn't full, DD-RSH-CAM's gap can be far too wide: by 1 to 3 eV in the monoxides from MnO to NiO (Liu et al., 2020, J. Phys.: Condens. Matter 32, 015502). In our tests it is 0.7 eV too wide in TiO₂, whose shell is empty, and in LiCoO₂, whose cobalt has no moment, it is 6.5 eV where HSE06 gives 4.2.", "As the Fermi level rises through the gap, the defect's charge goes from +1 to 0. (+1/0) lies 6.51 eV above the valence-band top and 1.67 eV below the conduction-band bottom. No negative state was found to be stable in the gap (but no starting structure put a second electron into the first one's distortion).", "Counting from the valence-band top, the study from r²SCAN's energies, in HSE06's gap of 6.1 eV, has (+1/0) at 4.68 eV. That puts (+1/0) 1.42 eV below HSE06's conduction-band bottom. That study's energy at a charge of 0 isn't plain r²SCAN's, whose self-interaction tends to spread a carrier. The trapped electron's energy is taken from its orbital, as calculated in the same structure without that carrier.", "At a charge of +1, it has 6 O at 2.10 to 2.41 Å and 6 Li at 2.43 to 2.56 Å. At a charge of 0, with one unpaired electron and 89% of the atoms' spin on one Ta, it has 5 O at 2.00 to 2.43 Å and 1 Li at 2.34 Å.", "With self-interaction taken out, the study in r²SCAN traps an electron 1.42 eV from the conduction-band bottom, at a charge of 0. Methods can differ by half an eV or more on such a carrier, even on one structure."]}, "run_times": {"this_property": ["Our DFT code, r²SCAN DFPT permittivity and Born charges with their ground state (14 atoms, 4×4×4 k-mesh, further k-points of its own for the field's response): 6 s on 16 vCPUs (Intel Xeon).", "Our DFT code, RPA@r²SCAN dielectric matrix at one q-point with its ground state (14 atoms, 4 k-points, 1,149 empty bands, 150 eV screening cutoff): 9 s on 16 vCPUs (AMD EPYC).", "Our DFT code, DD-RSH-CAM single point (14 atoms, 50 k-points): 26 s on 16 vCPUs (AMD EPYC).", "Our DFT code, DD-RSH-CAM's screened stand-in single point with band energies (14 atoms, 50 k-points, bands at 4 k-points): 43 s on 16 vCPUs (AMD EPYC).", "Our DFT code, HSE06 single point with band energies (14 atoms, 50 k-points, bands at 4 k-points): 29 s on 16 vCPUs (AMD EPYC).", "Our DFT code, r²SCAN single point with band energies (14 atoms, 196 k-points, bands at 4 k-points): 10 s on 4 vCPUs (AMD EPYC).", "Our DFT code, r²SCAN DFPT Γ-point phonons, permittivity and Born charges with their ground state (14 atoms, 4×4×4 k-mesh, further k-points of its own for the field's response): 13 s on 16 vCPUs (AMD EPYC).", "pydefect, finite-size charge corrections, 11 runs: 2 to 3 s each on 4 vCPUs, summing to 23 s.", "Its runs, timed or not, include those on the perfect crystal, and the semilocal search for the defect's structures."]}}